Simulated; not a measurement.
{"formula": "CsUCl4", "space_group": "C2/c", "property": "Bader charges", "method": {"name": "r²SCAN+U (U = 1 eV on uranium), with Bader's analysis of the density", "program": "our DFT code", "known_error": "In our tests on over 100 crystals, our DFT code's and VASP's mean charges of an element differed by 0.01 e in the median, and by about 0.3 e at most, in perchlorates, where our DFT code's match a calculation with all the electrons."}, "notes": ["A Bader charge is not an oxidation state: in a salt it's usually smaller, and in an alloy it also counts how the atoms share the space.", "Our own script averages the atoms' charges, and gives any maximum of the density on a bond between two like atoms of a non-metal or metalloid to those atoms.", "The values leave out spin–orbit coupling.", "The remaining notes are on the crystal's structure and ground state.", "The ground state's moments on uranium are the spins alone, without the orbital moments that spin–orbit coupling brings. The real moments on uranium, and their order, may be quite different, or they may vanish.", "The ground state's two gaps alone don't show whether spin–orbit coupling has inverted the bands.", "In our tests on UO₂, CeO₂ and CeF₃, the gap in r²SCAN+U was about 1 to 3 eV too narrow (against the measured gaps in Chen and Kaltsoyannis, J. Phys. Chem. C 126, 11426, 2022; Lukens et al., Chemical Science, 2023; and Itoh et al., Journal of Luminescence, 2009).", "r²SCAN+U can choose the wrong magnetic order, or give one to a crystal that really has none."], "caution": "The crystal's structure or ground state is in some doubt; see the notes after the results.", "values": {"mean_charges_e": {"Cs": 0.9, "U": 2.06, "Cl": -0.74}, "mean_basin_volumes_Å3": {"Cs": 38.7, "U": 20.1, "Cl": 32.3}}, "structure": {"cell": {"a": 8.591, "b": 14.735, "c": 6.868, "beta": 103.05}, "sites": [["Cs", "4e", 0, 0.1466, 0.25], ["U", "4e", 0, 0.499, 0.25], ["Cl", "8f", 0.0829, 0.3509, 0.5252], ["Cl", "8f", 0.2358, 0.0483, 0.9271]], "relaxed_in": "r²SCAN+U (U = 1 eV on uranium)", "starting_structure": "a calculated one from the Alexandria database"}, "ground_state": {"method": "r²SCAN+U", "program": "our DFT code", "energy_above_hull_meV_per_atom": 65, "magnetic_order": "ferromagnetic", "kind_of_order_is_decided_in_this_method": false}, "notes_on_the_results": {"notes": ["The basins leave out 11% of the cell, where the density is under 0.001 electrons per bohr³.", "The remaining notes are on the crystal's structure and ground state.", "The magnetic order is undecided, since the lowest states are too close to rank with confidence."]}, "run_times": {"this_property": ["Our DFT code, r²SCAN+U single point with Bader charges (12 atoms, 160 k-points, spin-polarised): 41 s on 16 vCPUs (AMD EPYC)."]}}